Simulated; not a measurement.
{"formula": "ScVPt6", "space_group": "P4/mmm", "property": "altermagnetism and spin splitting", "method": {"name": "r²SCAN", "program": "dft", "known_error": "Its classing of a given order agreed with a second analysis for all 137 antiferromagnets in our tests, so it is as sure as the calculated order and structure."}, "notes": ["The values leave out spin–orbit coupling.", "The remaining notes are on the crystal's structure and ground state.", "r²SCAN can give a metal moments that are too large, or that the real one lacks, and can choose the wrong order."], "values": {"is_altermagnet": false, "largest_spin_moment_within_a_sphere_μB": 1.43}, "structure": {"cell": {"a": 3.929, "c": 7.912}, "sites": [["Sc", "1a", 0, 0, 0], ["V", "1b", 0, 0, 0.5], ["Pt", "1c", 0.5, 0.5, 0], ["Pt", "1d", 0.5, 0.5, 0.5], ["Pt", "4i", 0, 0.5, 0.2577]], "relaxed_in": "r²SCAN", "starting_structure": "a calculated one from the Alexandria database"}, "ground_state": {"method": "r²SCAN", "program": "dft", "energy_above_hull_meV_per_atom": 2, "magnetic_order": "antiferromagnetic"}, "notes_on_the_results": {"notes": ["In the calculated order, spins are parallel out to 7.86 Å, and opposed in all of the V–V pairs at 7.91 Å and in none at 8.79 Å. The real crystal's pattern can be another.", "It isn't an altermagnet, since a translation takes one spin's atoms to the other's, which makes the two spins' bands the same at every k-point. None of the orders that were searched is one."]}}